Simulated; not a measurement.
{"formula": "Cu4Au2Zn", "space_group": "I4/mmm", "property": "Bader charges", "method": {"name": "r²SCAN, with Bader's analysis of the density", "program": "our DFT code", "known_error": "In our tests on over 100 crystals, our DFT code's and VASP's mean charges of an element differed by 0.01 e in the median, and by about 0.3 e at most, in perchlorates, where our DFT code's match a calculation with all the electrons."}, "notes": ["A Bader charge is not an oxidation state: in a salt it's usually smaller, and in an alloy it also counts how the atoms share the space.", "Our own script averages the atoms' charges, and gives any maximum of the density on a bond between two like atoms of a non-metal or metalloid to those atoms.", "Electrons between the atoms, as in an electride, count as an atom's unless the density has a maximum there.", "The values leave out spin–orbit coupling."], "values": {"mean_charges_e": {"Cu": 0.18, "Au": -0.58, "Zn": 0.43}, "mean_basin_volumes_Å3": {"Cu": 12.6, "Au": 20.4, "Zn": 11.0}}, "structure": {"cell": {"a": 5.208, "c": 7.528}, "sites": [["Cu", "8f", 0.25, 0.25, 0.25], ["Au", "4c", 0, 0.5, 0], ["Zn", "2a", 0, 0, 0]], "relaxed_in": "r²SCAN", "starting_structure": "a calculated one from the Alexandria database"}, "ground_state": {"method": "r²SCAN", "program": "our DFT code", "energy_above_hull_meV_per_atom": 78, "magnetic_order": "none"}, "run_times": {"this_property": ["Our DFT code, r²SCAN single point with Bader charges (7 atoms, 10×10×10 k-mesh): 18 s on 4 vCPUs (AMD EPYC)."]}}